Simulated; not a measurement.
{"formula": "Ba3GaGe3", "space_group": "Imm2", "property": "optical response and colour of a metal", "method": {"name": "r²SCAN", "program": "dft", "known_error": "In our tests on 21 metals, its reflectance near 633 nm missed the measured one by 4 percentage points in the median, but by 19 to 28 in copper, TiN and AuAl₂, and in an earlier test by 38 in VN."}, "notes": ["The spectrum is that of independent particles, without local fields or spin–orbit coupling. The free electrons' damping isn't calculated, but taken as 0.1 eV. The transitions between bands are smeared by 0.1 eV, and their lifetimes, which would smooth peaks and dips, are left out.", "A reflectance is a flat surface's at normal incidence, and the colour is that of its mirror reflection in daylight. They and ε are means over polarisations. The film is free-standing and has that mean ε, and the sunlight is AM1.5G. The sphere is far smaller than the wavelength, and a value for a range is a mean over photon energy.", "The lowest plasmon is taken as the first energy at which ε₁ rises through zero with an ε₂ under 2, or under 5 if that zero is sharp. The strongest peak of energy loss can lie far higher. Over 8 eV ε₁ often grazes zero, so the plasmon can be many eV wide, and another zero could have counted. Its energy hasn't been tested against measurement."], "structure": {"cell": {"a": 4.294, "b": 5.07, "c": 19.785}, "sites": [["Ba", "2a", 0, 0, 0], ["Ba", "2a", 0, 0, 0.365], ["Ba", "2b", 0, 0.5, 0.6778], ["Ga", "2b", 0, 0.5, 0.2462], ["Ge", "2a", 0, 0, 0.5446], ["Ge", "2a", 0, 0, 0.8149], ["Ge", "2b", 0, 0.5, 0.1187]], "relaxed_in": "r²SCAN", "starting_structure": "a calculated one from the Alexandria database"}, "values": {"unscreened_plasma_energy_of_free_electrons_eV": 2.52, "least_unscreened_plasma_energy_over_polarisations_eV": 0.84, "polarisation_of_plasmon_and_onset": "along a", "lowest_plasmon_eV": 10.8, "interband_onset_eV": null, "reflectance_percent": {"450 nm": 44, "550 nm": 41, "633 nm": 37, "650 nm": 37}, "permittivity_at_633_nm": {"ε1": 9.0, "ε2": 11}, "interband_ε2": {"0.5 eV": 22, "0.75 eV": 18, "1 eV": 13, "1.25 eV": 10, "1.5 eV": 9.4, "2 eV": 11, "3 eV": 14, "5 eV": 6.9}, "colour_CIELAB": {"L*": 70, "a*": -2, "b*": -5, "C*": 5}, "sunlight_absorbed_by_an_opaque_piece_percent": 58, "daylight_through_a_10_nm_film_percent": 31, "width_of_hyperbolic_range_eV": 0.21, "absorption_of_a_small_sphere_in_water_um2_per_um3": {"400 to 700 nm": 12, "700 to 1350 nm": 7.5}, "mean_interband_ε2_from_800_to_2500_nm": 14}, "ground_state": {"method": "r²SCAN", "program": "dft", "energy_above_hull_meV_per_atom": 12, "magnetic_order": "none"}, "notes_on_the_results": {"notes": ["The free electrons' plasma energy is 2.52 eV (3.8 along a, 2.0 along b and 0.8 along c). The plasmon is given for light polarised along a, where the crystal conducts best. That polarisation's ε₁ first rises through zero at 1.08 eV, but with an ε₂ of 8.4 that is too damped to count as a plasmon. The lowest zero that is sharp, or has little loss, is the plasmon at 10.80 eV.", "Up to 8 eV, the mean ε₂ of the transitions between bands has local peaks of 25 at 0.4 eV and 16 at 2.5 eV. For light polarised along a, the ε₂ of the transitions between bands is already over 1 at 0.3 eV, the lowest energy that is looked at, so no onset is given. A clear window, in which it stays under 1 just above the plasmon, is looked for only where the plasmon lies under 5 eV.", "At 633 nm, by axis, ε is 10 + 12i along a, 6.4 + 7.3i along b and 10 + 13i along c. Depending on the polarisation, it reflects 40% along a, 31% along b and 41% along c, a contrast of 10 points.", "Between 0.5 and 5 eV, a small sphere of it in water absorbs with its most prominent peak at 1.06 eV, where its cross-section for each volume is 8.5 μm² per μm³ and ε is −0.84 + 8.6i for the polarisation that absorbs most. By 5 eV that cross-section has risen further, to 75. The sphere's plasmon needs ε₁ near −3.5 and a small ε₂.", "From 0.3 eV, the lowest energy that is looked at, to 0.51 eV the crystal is hyperbolic: ε₁ is negative for one polarisation and positive for another, and in both larger in size than ε₂. The loss matters least at 0.30 eV, where ε is −103 + 68i along a, −2.4 + 42i along b and 33 + 18i along c. Its upper end is set by the negative ε₁, and just beyond it ε is −33 + 33i along a."]}, "run_times": {"this_property": ["r²SCAN single point with independent-particle optics (7 atoms, 320 k-points, 160-point k-mesh for the optics, 118 bands, k·p interpolation between the k-points): 2.1 min on 4 vCPUs (AMD EPYC)."]}}